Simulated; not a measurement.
{"formula": "YAsO4", "space_group": "I4_1/amd", "property": "the gap's shift by zero-point motion and by warming, and its slope", "method": {"name": "the gap with temperature, starting from the crystal as relaxed in r²SCAN", "program": "VASP 6.6.1; our DFT code; the learned potential PET-OMAD; the learned potential PET-MAD", "settings": {"functional": "r2SCAN"}, "run_in": "r²SCAN", "by_quantity": ["band gap: r²SCAN's gap plus its shift to 300 K, by r²SCAN's harmonic phonons, and in part a learned potential's expansion of a structure that it relaxed and DFT didn't", "slope of the gap with temperature, zero-point shift of the gap: r²SCAN's harmonic phonons, and in part a learned potential's expansion of a structure that it relaxed and DFT didn't"], "in_general": "Second-order perturbation theory (Allen, Heine and Cardona, non-adiabatic) shifts the ground state's band edges by PBEsol's or r²SCAN's harmonic phonons, corrected for long polar waves. Thermal expansion comes from a learned potential, which relaxes the crystal itself, and its effect from the ground state's method. Anharmonicity, spin–orbit coupling and excitons are omitted. PBE's zero-point shifts mostly lie within 25% of measured ones (Miglio and others, 2020), and slopes are usually too gentle. A run that names no functional takes r²SCAN where the tool allows that for the crystal, and otherwise PBEsol. In our tests on 15 crystals, r²SCAN's zero-point shifts were 40% over measured ones at the median. PBEsol's shifts are ABINIT's or Quantum ESPRESSO 7.5's, with our own pseudopotentials. r²SCAN's are VASP's, from displaced supercells. Our scripts join the sums and work out α, the expansion, supercells' force constants and, outside ABINIT, the longest waves."}, "caution": "Some of these results are doubtful; see the notes after them.", "structure": {"origin_choice": 2, "cell": {"a": 7.067, "c": 6.297}, "sites": [["Y", "4a", 0, 0.75, 0.125], ["As", "4b", 0, 0.25, 0.375], ["O", "16h", 0, 0.0686, 0.2008]], "relaxed_in": "r²SCAN", "starting_structure": "a calculated one from the Materials Project"}, "values": {"zero-point_shift_of_the_gap_with_r²SCAN's_phonons_in_meV": -631, "shift_of_the_gap_at_300_K_from_the_static_crystal's_with_r²SCAN's_phonons_in_meV": -795, "change_of_the_gap_with_temperature_near_300_K_with_r²SCAN's_phonons_in_meV/K": -1.034, "change_of_the_gap_with_temperature_near_300_K_at_a_fixed_lattice_with_r²SCAN's_phonons_in_meV/K": -0.957, "zero-point_shift_of_the_gap_at_a_fixed_lattice_with_r²SCAN's_phonons_in_meV": -593, "shift_of_the_gap_at_300_K_at_a_fixed_lattice_with_r²SCAN's_phonons_in_meV": -746, "band_gap_at_300_K_with_r²SCAN's_phonons_in_eV": 4.07, "Fröhlich_coupling_α_of_the_more_strongly_coupled_carrier_with_r²SCAN's_phonons": 5.4}, "notes_on_the_results": {"notes": ["The gap with temperature, by the non-adiabatic theory of Allen, Heine and Cardona in VASP, with r²SCAN's electrons and harmonic phonons in the ground state's own cell. Between the ground state's band edges this calculation has a gap of 4.75 eV.", "At a fixed lattice, zero-point motion moves the valence edge (at Γ) by +321 meV and the conduction edge (at Γ) by −273, and so the gap by −593. At 300 K these are +403, −343 and −746 meV.", "For comparison, the long-range field of polar phonons alone would bind a hole by 357 meV (α = 5.4, with ⟨√m⟩² = 3.8 electron masses), and an electron by 128 meV (α = 2, with ⟨√m⟩² = 0.48 electron masses). That is Fröhlich's αħω, with ε∞ = 3.3, ε₀ = 9.2 and a mean polar phonon of 65 meV. The Born charges and ε∞ are by perturbation theory in our DFT code, with r²SCAN.", "The phonons' mean energy is 49 meV. The atoms' root mean square displacements along one axis at 0 and 300 K are, in pm: O 5.9 and 9.0; As 3.3 and 6.2; Y 3.4 and 6.3.", "The thermal expansion is by the quasi-harmonic approximation to first order, in the learned potential PET-OMAD, on a structure that the potential relaxed and DFT didn't. Put on the ground state's own cell, it changes the volume by +0.57% at 0 K and +0.75% at 300 K, by which temperature it has changed a by +0.21% and c by +0.33%. In r²SCAN that moves the gap by −37 and −49 meV, with a slope of −0.077 meV/K near 300 K. A second learned potential, PET-MAD, gives its own expansion, likewise of a structure that it relaxed, by which the gap in r²SCAN moves by −38 and −51 meV, with a slope of −0.082 meV/K. Such potentials' expansions are typically 10 to 20% off measurement, and they often err on which axis expands more.", "In all, the gap lies −631 meV from the static crystal's at 0 K, and −795 meV at 300 K. Near 300 K it changes by −1.034 meV/K: −0.957 by vibrations and −0.077 by expansion. With r²SCAN's static gap of 4.87 eV, that leaves 4.07 eV at 300 K.", "The phonons were calculated in one supercell, of 48 atoms and with one wave vector for its electrons, and interpolated to a mesh of 12×12×12, with a correction for longer polar waves. Halving that mesh moves the shifts at 0 and 300 K by 28 and 16 meV, and the slope by 0.08 meV/K. The sum's broadening, of 20 meV, makes the polar phonons' part of the slope a tenth or two too steep."], "on_the_method": {"caveats": ["A second learned potential, PET-MAD, gives its own expansion, likewise of a structure that it relaxed, by which the gap in r²SCAN moves by −38 and −51 meV, with a slope of −0.082 meV/K. Such potentials' expansions are typically 10 to 20% off measurement, and they often err on which axis expands more."]}}, "run_times": {"this_calculation": ["Our DFT code, r²SCAN single point, 8 runs (12 atoms): from 4 s (4×4×4 k-mesh) to 6 s (256 k-points) on 4 vCPUs (AMD EPYC), summing to 43 s.", "Our DFT code, r²SCAN DFPT permittivity and Born charges with their ground state (12 atoms, 4×4×4 k-mesh, further k-points of its own for the field's response): 17 s on 4 vCPUs (AMD EPYC).", "The learned potential PET-OMAD, relaxation, and quasi-harmonic phonons in supercells (12-atom unit cell): 1.7 min on 4 vCPUs (AMD EPYC).", "Our DFT code, r²SCAN single point with band energies, 10 runs (12 atoms, 4×4×4 k-mesh): from 4 s to 5 s (both of those: bands at 38 k-points) on 4 vCPUs (AMD EPYC), summing to 46 s.", "The learned potential PET-MAD, relaxation, and quasi-harmonic phonons in supercells (12-atom unit cell): 2.2 min on 4 vCPUs (AMD EPYC)."]}}